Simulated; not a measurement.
{"formula": "La2NI3", "space_group": "C2/m", "property": "band gap", "method": {"name": "HSE06, without phonons or spin–orbit coupling, but for the values that name the coupling", "program": "dft", "known_error": "In our tests on 150 semiconductors to which it gave 1 to 4 eV, HSE06 missed the measured gap by 0.3 eV on average, and was up to about 1 eV too narrow in ionic ones."}, "notes": ["HSE06's band edges were sought on its k-mesh, at points where the ground state's bands lie at or near their edges, and where its own levels pointed to a narrower gap. So a place that symmetry doesn't fix is usually taken from those bands, and is only rough.", "The change that spin–orbit coupling makes to the gap is from HSE06 made self-consistent with it.", "In our tests on 16 gaps under 4 eV, HSE06 with the coupling was 0.2 eV narrower than measured on average, and it can be 1 eV narrower in an ionic crystal.", "Coordinates of k are in the reciprocal axes of the conventional cell."], "caution": "The crystal's structure or ground state is in some doubt; see the notes after the results.", "structure": {"cell": {"a": 18.654, "b": 4.188, "c": 12.061, "beta": 120.65}, "sites": [["La", "4i", 0.0777, 0, 0.4548], ["La", "4i", 0.37, 0, 0.2221], ["N", "4i", 0.069, 0, 0.646], ["I", "4i", 0.1609, 0, 0.014], ["I", "4i", 0.2708, 0, 0.379], ["I", "4i", 0.4518, 0, 0.7718]], "relaxed_in": "r²SCAN+rVV10", "starting_structure": "a calculated one from the Open Quantum Materials Database"}, "values": {"band_gap_eV": 2.34, "gap_type": "indirect", "valence_top_at": "near k = (0.94, 0.02, −0.39)", "conduction_bottom_at": "zone-boundary point k = (1, 0, 0)", "least_direct_gap_eV": 2.4, "least_direct_gap_at": "zone-boundary point k = (1, 0, 0)", "band_gap_with_spin_orbit_eV": 2.1, "least_direct_gap_with_spin_orbit_eV": 2.15}, "ground_state": {"method": "r²SCAN+rVV10", "program": "dft", "energy_above_hull_meV_per_atom": 55, "band_gap_eV": 1.76, "band_gap_with_spin_orbit_eV": 1.61, "magnetic_order": "none"}, "notes_on_the_results": {"notes": ["At their nearest, the two edges' k-points lie 0.25 Å⁻¹ apart.", "The remaining notes are on the crystal's structure and ground state.", "The crystal lies 55 meV per atom above another structure of this formula, one built by analogy with a form of Gd₂NBr₃, in space group P-1."]}, "run_times": {"this_property": ["HSE06 single point with band energies, 2 runs (12 atoms): 13 s (12 k-points, bands at 2 k-points) and 19 s (24 k-points, bands at 4 k-points) on 16 vCPUs (AMD EPYC).", "HSE06+SOC single point with band energies (12 atoms, 12 k-points, bands at 2 k-points): 1.7 min on 32 vCPUs (Intel Xeon).", "Together these used 63 vCPU-minutes."]}}